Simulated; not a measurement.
{"what": "Modifying a surface, as before an etch: added I, on bare ZrN(100)", "coverage": "4 I atoms in the cell, which is 4.8 per nm², or 1/2 for each (1×1) cell of the unreconstructed face", "series": "The coverage changes, through 1, 2, 4, 6 and 8 in the cell.", "method": "Plane-wave PAW DFT in our DFT code, with a smooth cutoff centred on 570 eV, a shifted 4×4 mesh, a dipole correction, and Gaussian smearing of 0.2 eV, extrapolated to zero. Slabs and gases were relaxed in r²SCAN+rVV10. RPBE and rev-vdW-DF2 are single points on the r²SCAN+rVV10 structures and lattice, and of those only rev-vdW-DF2 has dispersion. The cell keeps the untreated lattice, so a modified layer can be strained. Energies have no zero-point, thermal or spin–orbit terms, and none is a barrier. Each slab's energy had a search for lower electronic states, spin-polarised ones included. Each gas is the lowest of a few shapes, in each functional's own lowest spin, which needn't be the measured ground state.", "starting_surface": "Zr₃₂N₃₂, over 83.8 Å². The slab was cut from the bulk crystal, with 4 atomic layers. The lowest 2 are held at the bulk's places.", "search": "Basin hopping with short anneals, on the learned potentials PET-MAD-XS and PET-MAD-S (1.6), which have no spin, tried 7,877 structures, with the added atoms on the surface, in its bonds and beneath it. The lowest structures with other added elements were also tried here, first on a learned potential. The surface's own atoms could move, but none was added or lost. A structure didn't count if a molecule had come off, if two like added atoms had bonded, if one lay among the held atoms, or if it stood over 6 Å above the starting top. DFT calculated 12 of them and relaxed 8, with PET-MAD-S choosing the optimiser's steps. DFT ranked them without spin, apart from the few that had a search for lower states. The lowest in this cell needn't be the real surface's form, nor one that it can reach.", "known_errors": "This surface's values haven't been checked against measurements. On elemental metals, r²SCAN+rVV10 overbound 14 measured adatoms by a mean 12% of their bonds (0.41 eV), and RPBE erred by 5%. Against nine measured enthalpies of reactions among main-group gases, the bare electronic energies were off by a mean 2% (0.16 eV) in r²SCAN+rVV10, 8% in RPBE, 5% in rev-vdW-DF2 and 2% in HSE06. Against four of tungsten's fluorides, which also lack spin–orbit coupling, r²SCAN+rVV10 overbound by a mean 7% (0.9 eV). Removal energies haven't been checked against measurements, and aren't etch rates. They can jump by several eV between coverages, with how well the hole heals. Of about 1,600 whose remaining atoms another calculation also reached, a fifth were over 10% lower with the rest in its lowest known form. RPBE's removal energies can be far below the others'. In one test each on Si, TiN and HfO₂, relaxing the slabs in RPBE at its own volume raised them by 1, 5 and 19% (up to 0.65 eV), which closed under a fifth of that difference. A second search, twice as hard and from another seed, ended over 0.05 eV a cell above or below the first in 3 of 78 plain overlayers, and in 33 of 76 rebuilt layers. Those 33 differed by a median 3% of the mean reaction energy (0.04 eV), and four by over 10%. On the same structures and one k-point, VASP differed from our DFT code by a mean 0.7% in both 173 reaction energies (0.01 eV) and 100 removal energies (0.03 eV).", "lowest_structure_in_r²SCAN+rVV10": "The added atoms lie on the surface, and break none of its back bonds.", "reaction_energies_eV (negative is downhill)": [{"reaction": "1/2 I₂(g) → I(surface)", "mean_from_the_starting_surface": {"r²SCAN+rVV10": -2.51, "RPBE": -1.74, "rev-vdW-DF2": -2.17}, "methods_on_its_sign": "they agree", "mean_from_2_to_4_in_the_cell": {"r²SCAN+rVV10": -2.31, "RPBE": -1.52, "rev-vdW-DF2": -2.0}}, {"reaction": "I(g) → I(surface)", "mean_from_the_starting_surface": {"r²SCAN+rVV10": -3.55, "RPBE": -2.73, "rev-vdW-DF2": -3.29}, "methods_on_its_sign": "they agree"}, {"reaction": "HI(g) → I(surface) + 1/2 H₂(g)", "mean_from_the_starting_surface": {"r²SCAN+rVV10": -2.46, "RPBE": -1.7, "rev-vdW-DF2": -2.16}, "methods_on_its_sign": "they agree"}], "taking_off_an_atom": {"about": "The energy to take one atom of the surface into the gas, alone or with ligands from within 5 Å. PET-MAD-S ranked up to 12 unlike atoms that have enough within that reach, mostly with only their own and the nearest others, and DFT relaxed what the easiest of those left behind. That had no further search, so each value is an upper bound on its reaction's energy in this cell. A lone atom was taken from a modified site. Bonds and moves are net changes, since a like atom can drop into the hole. Only these products were tried.", "from_this_surface": [{"leaves_as": "ZrI(g)", "its_unpaired_electrons_in_r²SCAN+rVV10": 3, "energy_eV": {"r²SCAN+rVV10": 8.47, "RPBE": 7.01, "rev-vdW-DF2": 8.86}, "methods_on_the_sign": "they agree", "bonds_cut": {"Zr–N": 5}, "its_ligands": "It had 1 of its 1 ligand already.", "atoms_tried": 2, "largest_move_of_the_rest_Å": 0.16}, {"leaves_as": "ZrI₄(g)", "its_unpaired_electrons_in_r²SCAN+rVV10": 0, "energy_eV": {"r²SCAN+rVV10": 7.29, "RPBE": 4.39, "rev-vdW-DF2": 6.7}, "methods_on_the_sign": "they agree", "bonds_cut": {"Zr–N": 5, "Zr–I": 4}, "its_ligands": "It had none of its 4 ligands, and took 4 from other atoms.", "atoms_tried": 1, "largest_move_of_the_rest_Å": 0.24}], "from_the_starting_surface": [{"leaves_as": "Zr(g)", "its_unpaired_electrons_in_r²SCAN+rVV10": 4, "energy_eV": {"r²SCAN+rVV10": 8.88, "RPBE": 8.31, "rev-vdW-DF2": 9.48}, "methods_on_the_sign": "they agree", "bonds_cut": {"Zr–N": 5}, "atoms_tried": 1, "largest_move_of_the_rest_Å": 0.18}]}, "the_modified_layer": {"about": "All in r²SCAN+rVV10, as means over each group. For the surface's own atoms, two numbers are the values before and after the modification. Bonds are judged by distance. A back bond joins two of the starting surface's atoms, other than H and terminal groups, and counts as broken once it's 25% longer or another atom has gone into it. ICOHP (more negative for a stronger covalent bond, and not a bond energy) and the bond order ICOBI come from our DFT code's own, still provisional projection, and compare only between bonds of the same elements. Bader's charges are left out where their basins are in doubt. Löwdin's depend on the projection, and show only trends.", "added_atoms": [{"atoms": "4 I, bonded to 1 Zr", "height_over_those_Å": 2.79, "Bader_charge_e": -0.57, "Löwdin_charge_e": -0.24, "I–Zr": {"length_Å": 2.786, "ICOHP_eV": -4.07, "ICOBI": 0.9}}], "lowest_and_highest_added_atom_over_the_starting_top_Å": [2.85, 2.85], "mean_distance_to_the_nearest_like_added_atom_Å": {"I": 4.57}, "the_surface's_atoms": [{"atoms": "4 Zr, bonded to 1 I of the added atoms", "rise_Å": 0.22, "Bader_charge_e": [1.99, 2.16], "change_of_Löwdin_charge_e": 0.05, "back_bonds_an_atom": {"before": 5.0, "kept": 5.0}, "kept_back_bonds": {"to": "N", "length_Å": [2.268, 2.303], "ICOHP_eV": [-3.69, -3.34], "ICOBI": [0.581, 0.506]}}], "broken_back_bonds_in_the_cell": 0}, "levels_eV": {"work_function_before_and_after": {"r²SCAN+rVV10": [2.29, 5.33], "RPBE": [2.13, 5.15], "rev-vdW-DF2": [2.72, 5.41]}, "its_change": {"r²SCAN+rVV10": 3.04, "RPBE": 3.02, "rev-vdW-DF2": 2.68}}, "other_structures": {"others_that_r²SCAN+rVV10_relaxed_to_within_0.01_to_0.2_eV_a_cell": 3, "some_with_other_sites_or_bonds (which needn't be the next lowest)": [{"r²SCAN+rVV10_energy_above_this_one_eV_a_cell": 0.05, "added_atoms": "4 I bonded to 2 Zr. Broken bonds of the surface's own: 0."}]}, "structure": {"about": "Relaxed in r²SCAN+rVV10, in Cartesian Å, and without its 32 deepest atoms.", "cell": [[9.154, 0.0, 0.0], [0.0, 9.154, 0.0], [0.0, 0.0, 26.0]], "added": ["I 2.28 6.87 11.77", "I 6.86 2.29 11.77", "I 2.29 2.29 11.77", "I 6.87 6.87 11.77"], "others": ["Zr 2.29 6.87 8.99", "Zr 2.29 2.29 8.99", "Zr 6.87 2.29 8.99", "Zr 6.87 6.87 8.99", "Zr 9.15 9.15 8.82", "Zr 9.15 4.58 8.82", "Zr 4.58 0.00 8.82", "Zr 4.58 4.58 8.82", "N 4.58 6.87 8.80", "N 2.29 0.00 8.80", "N 6.87 0.00 8.80", "N 9.15 2.29 8.80", "N 2.29 4.58 8.80", "N 4.58 2.29 8.80", "N 6.87 4.58 8.80", "N 9.15 6.87 8.80", "N 0.00 0.00 6.66", "N 4.58 0.00 6.66", "N 0.00 4.58 6.66", "N 4.58 4.58 6.66", "N 2.29 6.87 6.66", "N 2.29 2.29 6.66", "N 6.87 6.87 6.66", "N 6.87 2.29 6.66", "Zr 6.87 4.58 6.56", "Zr 0.00 6.87 6.56", "Zr 0.00 2.29 6.56", "Zr 2.29 4.58 6.56", "Zr 4.58 6.87 6.56", "Zr 2.29 0.00 6.56", "Zr 6.87 0.00 6.56", "Zr 4.58 2.29 6.56"]}, "run_times": ["r²SCAN+rVV10 relaxation of the starting surface in our DFT code, with other functionals' single points (64 atoms): 1,320 s on 16 vCPUs (AMD EPYC).", "r²SCAN+rVV10 relaxations of a gas in our DFT code, with other functionals' single points, 7 runs (1 to 5 atoms): 29 to 3,056 s each on 8 vCPUs (AMD EPYC, AMD EPYC 9755, Intel Xeon).", "relaxations with the treatment undone, on the learned potential PET-MAD-S (1.6): 19 s on 32 vCPUs (AMD EPYC 9755).", "r²SCAN+rVV10 relaxations of the surfaces that products leave behind, in our DFT code, with other functionals' single points, 2 runs (63 to 66 atoms): 654 to 975 s each on 32 vCPUs (AMD EPYC, Intel Xeon).", "basin hopping on the learned potentials PET-MAD-XS and PET-MAD-S (1.6), 2 runs (68 atoms): 576 to 688 s each on 16 vCPUs (Intel Xeon).", "r²SCAN+rVV10 relaxations of a coverage's candidates in our DFT code, with other functionals' single points (68 atoms): 2,010 s on 32 vCPUs (AMD EPYC).", "relaxations with a learned potential, and not DFT (68 atoms): 1 s on one shared H100.", "a look for atoms to remove, on the learned potential PET-MAD-S (1.6): 17 s on 32 vCPUs (AMD EPYC 9755)."]}